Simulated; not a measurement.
{"formula": "IrO2", "space_group": "Pa-3", "property": "pair of antisites", "of": {"defect": "Ir and O on each other's sites", "ends_as": "another defect, in which an exchanged atom lies far from the site that it was given", "charge": 0}, "method": {"name": "r²SCAN supercell, relaxed in a fixed cell", "program": "dft", "known_error": "It wasn't checked against measurement; in our tests larger cells changed it by up to 0.52 eV, and may change it by more where the two atoms aren't neighbours or leave their sites."}, "notes": ["Two nearby atoms of unlike elements, from among Ir and O, were exchanged in a ferromagnetic supercell of 96 atoms that repeats every 9.8 Å, and all atoms were relaxed in the fixed cell.", "The values leave out spin–orbit coupling.", "The remaining notes are on the crystal's structure and ground state.", "A real form can lie above another if it is made at high pressure or temperature. DFT can also misrank two forms, as r²SCAN puts rutile above anatase, and hcp Co above bcc.", "Without a U, r²SCAN can turn an insulating oxide or halide with moments into a metal.", "r²SCAN can give a metal moments that are too large, or that the real one lacks, and can choose the wrong order."], "caution": "Some of these results are doubtful; see the notes after them.", "structure": {"cell": {"a": 4.884}, "sites": [["Ir", "4a", 0, 0, 0], ["O", "8c", 0.3494, 0.3494, 0.3494]], "relaxed_in": "r²SCAN", "starting_structure": "a calculated one from the Materials Project"}, "values": {"energy_to_exchange_two_nearby_atoms_eV": 7.31}, "ground_state": {"method": "r²SCAN", "program": "dft", "energy_above_hull_meV_per_atom": 82, "magnetic_order": "ferromagnetic"}, "notes_on_the_results": {"notes": ["The pair is Ir–O (2.00 Å), whose exchange takes 7.31 eV.", "The exchanged Ir ends 1.0 Å from the site that it was given, so the energy is that of what the swap turns into, and not of a plain pair of antisites. The distances that shorten by 0.4 Å or more, to under 3.6 Å, are 1 Ir–O from 2.63 to 1.99 Å, 1 Ir–O from 2.55 to 2.10 Å, 2 Ir–Ir from 3.34 to 2.87 Å, 1 Ir–O from 3.01 to 2.14 Å, 1 O–O from 2.00 to 1.39 Å, 1 Ir–O from 2.63 to 2.21 Å and 7 more, which may include new bonds. In all, 1 O and 1 Ir move by 0.9 to 1.0 Å.", "It changes the crystal's net moment by −7.13 μB.", "A learned potential (PET-OMat) gave DFT its first guess, and found no other low minimum by pushing the atoms around this pair, leaving aside any in which it goes back. The relaxation kept any symmetry that the pair has, which may be all that stops its atoms from going back.", "The remaining notes are on the crystal's structure and ground state.", "The crystal lies 82 meV per atom above another structure of this formula, a measured one (COD 2101854) in space group P4_2/mnm.", "Spin–orbit coupling takes the ground state's density of states at the Fermi level from 0.48 to 0.60 per eV per atom."]}, "run_times": {"this_property": ["The learned potential PET-OMat, relaxations of a supercell with an antisite pair (96 atoms, 1 defect position): 75 s on 16 vCPUs (Intel Xeon).", "r²SCAN relaxation in a fixed cell, 2 runs (96 atoms, 3×3×3 k-mesh, spin-polarised): 4.5 min (5 steps) and 26 min (7 steps) on 16 vCPUs (AMD EPYC).", "r²SCAN single point, 2 runs (96 atoms, 3×3×3 k-mesh, spin-polarised): 4.7 to 5.7 min each on 16 vCPUs (AMD EPYC).", "r²SCAN single point, 2 runs (12 atoms, spin-polarised): 9 s (6×6×6 k-mesh) and 43 s (2,000 k-points) on 4 vCPUs.", "r²SCAN single point (96 atoms, 250 k-points, spin-polarised): 27 min on 32 vCPUs (Intel Xeon).", "Together these used 25 vCPU-hours.", "Its runs, timed or not, include those on the perfect crystal."]}}